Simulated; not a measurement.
{"series": "Adatoms on Cu(110) under 1.5% of biaxial compression", "what_changes": "the adatom", "about": "These values are gathered from the members' own records, and the series may have further members that aren't given here. A pair of members is compared in the methods that have both. The methods disagree on it if two put it in opposite orders, each by more than any stated margin, and it's otherwise too close to tell if one is within that margin. Signs are counted likewise. A percentage is null where the mean size is within the margin. Agreement between methods doesn't show that they're right.", "quantities": [{"quantity": "barrier for hopping, in the easiest direction, in eV", "methods_and_checks": ["Plane-wave PAW in the DFT code. Sites and paths were searched on a learned potential that was corrected to each member's first method, and were converged in every semilocal one, while any hybrid's values are single points. A barrier for hopping is the highest saddle on the lowest route that was found from the adatom's lowest site to a copy of it, less that site's energy. On flat faces, mostly of metals, r²SCAN+rVV10's barriers have a median error of 26% against 87 measurements, which misses our mark of 20%. No strained, capped, alloyed or partly covered metal was among them."], "members": [{"member": "Al", "r²SCAN+rVV10": 0.246, "PBEsol": 0.249, "RPBE": 0.226}, {"member": "Ti", "r²SCAN+rVV10": 0.211, "PBEsol": 0.13, "RPBE": 0.154}, {"member": "Mn", "r²SCAN+rVV10": 0.149, "PBEsol": 0.175, "RPBE": 0.147}, {"member": "Co", "r²SCAN+rVV10": 0.306}, {"member": "Cu", "r²SCAN+rVV10": 0.329, "PBEsol": 0.341, "RPBE": 0.281}, {"member": "Mo", "note": "Its own record lists a doubt, and the adatom is only metastable on the surface. A rearranged structure has an adsorption energy of -3.34 eV in r²SCAN+rVV10.", "r²SCAN+rVV10": 0.141, "PBEsol": 0.176, "RPBE": 0.143}, {"member": "Ag", "r²SCAN+rVV10": 0.287, "PBEsol": 0.303, "RPBE": 0.238}, {"member": "W", "note": "Its own record lists a doubt, and the adatom is only metastable on the surface. A rearranged structure has an adsorption energy of -4.81 eV in r²SCAN+rVV10.", "r²SCAN+rVV10": 0.242, "PBEsol": 0.219, "RPBE": 0.27}, {"member": "Pt", "r²SCAN+rVV10": 0.502, "PBEsol": 0.511, "RPBE": 0.453}, {"member": "Au", "r²SCAN+rVV10": 0.42, "PBEsol": 0.426, "RPBE": 0.347}], "agreement": {"margin": 0.02, "all methods": {"on_each_member's_sign": {"agree": 9, "disagree": 0}, "on_each_pair's_order": {"agree": 29, "disagree": 4, "too_close_to_tell": 3}}, "PBEsol against r²SCAN+rVV10": {"on_each_member's_sign": {"agree": 9, "disagree": 0}, "on_each_pair's_order": {"agree": 32, "disagree": 2, "too_close_to_tell": 2}, "mean_difference": 0.000333, "mean_absolute_difference_as_percent_of_the_mean_size": 8.3, "mean_absolute_difference_in_changes_between_members_as_percent_of_their_mean_size": 25.3}, "RPBE against r²SCAN+rVV10": {"on_each_member's_sign": {"agree": 9, "disagree": 0}, "on_each_pair's_order": {"agree": 29, "disagree": 1, "too_close_to_tell": 6}, "mean_difference": -0.0298, "mean_absolute_difference_as_percent_of_the_mean_size": 13.0, "mean_absolute_difference_in_changes_between_members_as_percent_of_their_mean_size": 27.7}}}, {"quantity": "barrier for hopping, in any other direction, in eV", "methods_and_checks": ["Plane-wave PAW in the DFT code. Sites and paths were searched on a learned potential that was corrected to each member's first method, and were converged in every semilocal one, while any hybrid's values are single points. A barrier for hopping is the highest saddle on the lowest route that was found from the adatom's lowest site to a copy of it, less that site's energy. On flat faces, mostly of metals, r²SCAN+rVV10's barriers have a median error of 26% against 87 measurements, which misses our mark of 20%. No strained, capped, alloyed or partly covered metal was among them."], "members": [{"member": "Al", "r²SCAN+rVV10": 1.171, "PBEsol": 1.173, "RPBE": 1.017}, {"member": "Ti", "r²SCAN+rVV10": 1.456, "PBEsol": 1.734, "RPBE": 1.458}, {"member": "Mn", "r²SCAN+rVV10": 1.029, "PBEsol": 1.206, "RPBE": 0.955}, {"member": "Co", "r²SCAN+rVV10": 1.437, "PBEsol": 1.69, "RPBE": 1.276}, {"member": "Ni", "r²SCAN+rVV10": 1.435, "PBEsol": 1.814, "RPBE": 1.457}, {"member": "Cu", "r²SCAN+rVV10": 1.303, "PBEsol": 1.304, "RPBE": 1.005}, {"member": "Mo", "note": "Its own record lists a doubt, and the adatom is only metastable on the surface. A rearranged structure has an adsorption energy of -3.34 eV in r²SCAN+rVV10.", "r²SCAN+rVV10": 1.231, "PBEsol": 1.661, "RPBE": 1.209}, {"member": "Ru", "r²SCAN+rVV10": 1.913, "PBEsol": 2.271, "RPBE": 1.785}, {"member": "Ag", "r²SCAN+rVV10": 1.002, "PBEsol": 1.025, "RPBE": 0.718}, {"member": "W", "note": "Its own record lists a doubt, and the adatom is only metastable on the surface. A rearranged structure has an adsorption energy of -4.81 eV in r²SCAN+rVV10.", "r²SCAN+rVV10": 1.899, "PBEsol": 2.369, "RPBE": 1.864}, {"member": "Ir", "note": "Its own record lists a doubt, and the adatom is only metastable on the surface. A rearranged structure has an adsorption energy of -6.20 eV in r²SCAN+rVV10.", "r²SCAN+rVV10": 2.398, "PBEsol": 2.68, "RPBE": 2.22}, {"member": "Pt", "r²SCAN+rVV10": 2.127, "PBEsol": 2.132, "RPBE": 1.739}, {"member": "Au", "r²SCAN+rVV10": 1.058, "PBEsol": 1.096, "RPBE": 0.729}], "agreement": {"margin": 0.02, "all methods": {"on_each_member's_sign": {"agree": 13, "disagree": 0}, "on_each_pair's_order": {"agree": 67, "disagree": 6, "too_close_to_tell": 5}}, "PBEsol against r²SCAN+rVV10": {"on_each_member's_sign": {"agree": 13, "disagree": 0}, "on_each_pair's_order": {"agree": 69, "disagree": 6, "too_close_to_tell": 3}, "mean_difference": 0.207, "mean_absolute_difference_as_percent_of_the_mean_size": 13.9, "mean_absolute_difference_in_changes_between_members_as_percent_of_their_mean_size": 40.1}, "RPBE against r²SCAN+rVV10": {"on_each_member's_sign": {"agree": 13, "disagree": 0}, "on_each_pair's_order": {"agree": 68, "disagree": 4, "too_close_to_tell": 6}, "mean_difference": -0.156, "mean_absolute_difference_as_percent_of_the_mean_size": 10.7, "mean_absolute_difference_in_changes_between_members_as_percent_of_their_mean_size": 31.0}}}, {"quantity": "barrier for exchange with a surface atom, in eV", "methods_and_checks": ["Plane-wave PAW in the DFT code. Sites and paths were searched on a learned potential that was corrected to each member's first method, and were converged in every semilocal one, while any hybrid's values are single points. In an exchange the adatom takes a surface atom's place, and that atom becomes the adatom. On flat faces, mostly of metals, r²SCAN+rVV10's barriers have a median error of 26% against 87 measurements, which misses our mark of 20%. No strained, capped, alloyed or partly covered metal was among them."], "members": [{"member": "Al", "r²SCAN+rVV10": 0.217, "PBEsol": 0.215, "RPBE": 0.156}, {"member": "Ti", "r²SCAN+rVV10": 0.249, "PBEsol": 0.134, "RPBE": 0.147}, {"member": "Mn", "r²SCAN+rVV10": 0.22, "PBEsol": 0.208, "RPBE": 0.154}, {"member": "Co", "r²SCAN+rVV10": 0.333, "PBEsol": 0.324, "RPBE": 0.258}, {"member": "Ni", "r²SCAN+rVV10": 0.286, "PBEsol": 0.308, "RPBE": 0.245}, {"member": "Cu", "r²SCAN+rVV10": 0.331, "PBEsol": 0.344, "RPBE": 0.276}, {"member": "Mo", "note": "Its own record lists a doubt, and the adatom is only metastable on the surface. A rearranged structure has an adsorption energy of -3.34 eV in r²SCAN+rVV10.", "r²SCAN+rVV10": 0.184, "PBEsol": 0.115, "RPBE": 0.114}, {"member": "Ru", "r²SCAN+rVV10": 0.342, "PBEsol": 0.277, "RPBE": 0.247}, {"member": "Ag", "r²SCAN+rVV10": 0.383, "PBEsol": 0.39, "RPBE": 0.348}, {"member": "W", "note": "Its own record lists a doubt, and the adatom is only metastable on the surface. A rearranged structure has an adsorption energy of -4.81 eV in r²SCAN+rVV10.", "r²SCAN+rVV10": 0.007, "PBEsol": 0.008, "RPBE": 0.02}, {"member": "Ir", "note": "Its own record lists a doubt, and the adatom is only metastable on the surface. A rearranged structure has an adsorption energy of -6.20 eV in r²SCAN+rVV10.", "r²SCAN+rVV10": 0.195, "PBEsol": 0.207, "RPBE": 0.18}, {"member": "Pt", "r²SCAN+rVV10": 0.246, "PBEsol": 0.257, "RPBE": 0.23}, {"member": "Au", "r²SCAN+rVV10": 0.309, "PBEsol": 0.321, "RPBE": 0.292}], "agreement": {"margin": 0.02, "all methods": {"on_each_member's_sign": {"agree": 12, "disagree": 0, "too_close_to_tell": 1}, "on_each_pair's_order": {"agree": 58, "disagree": 8, "too_close_to_tell": 12}}, "PBEsol against r²SCAN+rVV10": {"on_each_member's_sign": {"agree": 12, "disagree": 0, "too_close_to_tell": 1}, "on_each_pair's_order": {"agree": 60, "disagree": 5, "too_close_to_tell": 13}, "mean_difference": -0.0149, "mean_absolute_difference_as_percent_of_the_mean_size": 10.6, "mean_absolute_difference_in_changes_between_members_as_percent_of_their_mean_size": 39.9}, "RPBE against r²SCAN+rVV10": {"on_each_member's_sign": {"agree": 12, "disagree": 0, "too_close_to_tell": 1}, "on_each_pair's_order": {"agree": 60, "disagree": 5, "too_close_to_tell": 13}, "mean_difference": -0.0488, "mean_absolute_difference_as_percent_of_the_mean_size": 20.0, "mean_absolute_difference_in_changes_between_members_as_percent_of_their_mean_size": 37.7}}}, {"quantity": "adsorption energy, in eV", "methods_and_checks": ["Plane-wave PAW in the DFT code. Sites and paths were searched on a learned potential that was corrected to each member's first method, and were converged in every semilocal one, while any hybrid's values are single points. An adsorption energy is from the clean slab and the free atom, and is negative where the atom binds. Against 26 measured adsorption energies of metal atoms, nearly all on metals, r²SCAN+rVV10's median error is 26% (0.53 eV; always guessing the measured median gives 15%), and it binds too strongly in 21. That misses our mark of 10%."], "members": [{"member": "Al", "r²SCAN+rVV10": -4.096, "PBEsol": -4.166, "RPBE": -3.344}, {"member": "Ti", "r²SCAN+rVV10": -3.909, "PBEsol": -4.612, "RPBE": -3.566}, {"member": "Mn", "r²SCAN+rVV10": -3.044, "PBEsol": -3.333, "RPBE": -2.416}, {"member": "Co", "r²SCAN+rVV10": -3.744, "PBEsol": -4.12, "RPBE": -2.978}, {"member": "Ni", "r²SCAN+rVV10": -3.771, "PBEsol": -4.481, "RPBE": -3.297}, {"member": "Cu", "r²SCAN+rVV10": -3.697, "PBEsol": -3.658, "RPBE": -2.742}, {"member": "Mo", "note": "Its own record lists a doubt, and the adatom is only metastable on the surface. A rearranged structure has an adsorption energy of -3.34 eV in r²SCAN+rVV10.", "r²SCAN+rVV10": -3.012, "PBEsol": -3.663, "RPBE": -2.555}, {"member": "Ru", "r²SCAN+rVV10": -4.413, "PBEsol": -5.121, "RPBE": -3.702}, {"member": "Ag", "r²SCAN+rVV10": -3.028, "PBEsol": -2.977, "RPBE": -2.051}, {"member": "Ta", "note": "Its own record lists a doubt, and the adatom is only metastable on the surface. A rearranged structure has an adsorption energy of -6.03 eV in r²SCAN+rVV10.", "r²SCAN+rVV10": -5.379, "PBEsol": -6.126, "RPBE": -4.678}, {"member": "W", "note": "Its own record lists a doubt, and the adatom is only metastable on the surface. A rearranged structure has an adsorption energy of -4.81 eV in r²SCAN+rVV10.", "r²SCAN+rVV10": -4.214, "PBEsol": -4.997, "RPBE": -3.757}, {"member": "Ir", "note": "Its own record lists a doubt, and the adatom is only metastable on the surface. A rearranged structure has an adsorption energy of -6.20 eV in r²SCAN+rVV10.", "r²SCAN+rVV10": -5.602, "PBEsol": -6.338, "RPBE": -4.818}, {"member": "Pt", "r²SCAN+rVV10": -5.831, "PBEsol": -6.03, "RPBE": -4.746}, {"member": "Au", "r²SCAN+rVV10": -3.981, "PBEsol": -3.88, "RPBE": -2.827}], "agreement": {"margin": 0.02, "all methods": {"on_each_member's_sign": {"agree": 14, "disagree": 0}, "on_each_pair's_order": {"agree": 79, "disagree": 9, "too_close_to_tell": 3}}, "PBEsol against r²SCAN+rVV10": {"on_each_member's_sign": {"agree": 14, "disagree": 0}, "on_each_pair's_order": {"agree": 80, "disagree": 8, "too_close_to_tell": 3}, "mean_difference": -0.413, "mean_absolute_difference_as_percent_of_the_mean_size": 10.7, "mean_absolute_difference_in_changes_between_members_as_percent_of_their_mean_size": 37.9}, "RPBE against r²SCAN+rVV10": {"on_each_member's_sign": {"agree": 14, "disagree": 0}, "on_each_pair's_order": {"agree": 82, "disagree": 7, "too_close_to_tell": 2}, "mean_difference": 0.732, "mean_absolute_difference_as_percent_of_the_mean_size": 17.7, "mean_absolute_difference_in_changes_between_members_as_percent_of_their_mean_size": 28.1}}}]}